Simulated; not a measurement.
{"formula": "MgMn2(PO4)2F2", "space_group": "P1", "property": "Bader charges", "method": {"name": "r²SCAN+U (U = 1.7 eV on Mn), with Bader's analysis of the density", "program": "our DFT code", "known_error": "In our tests on over 100 crystals, our DFT code's and VASP's mean charges of an element differed by 0.01 e in the median, and by about 0.3 e at most, in perchlorates, where our DFT code's match a calculation with all the electrons."}, "notes": ["Sites are numbered by element in the order of the structure's list, and are given only where an element's atoms differ by 0.05 e or more.", "A Bader charge is not an oxidation state: in a salt it's usually smaller, and in an alloy it also counts how the atoms share the space.", "Our own script averages the atoms' charges, and gives any maximum of the density on a bond between two like atoms of a non-metal or metalloid to those atoms.", "The remaining notes are on the crystal's structure and ground state.", "In our tests on oxides, the gap in r²SCAN with a U missed measured ones by 0.5 eV on average, and was about as often too wide as too narrow.", "r²SCAN+U can choose the wrong magnetic order, or give one to a crystal that really has none."], "values": {"mean_charges_e": {"Mg": 1.79, "Mn": 1.98, "P": 3.88, "O": -1.5, "F": -0.76}, "charges_of_unlike_sites_e": {"O1": -1.52, "O2": -1.45, "O3": -1.56, "O4": -1.49, "O5": -1.46, "O6": -1.58, "O7": -1.43, "O8": -1.51, "F1": -0.81, "F2": -0.71}, "mean_basin_volumes_Å3": {"Mg": 5.2, "Mn": 7.8, "P": 2.8, "O": 15.2, "F": 13.7}}, "structure": {"cell": {"a": 5.129, "b": 5.35, "c": 7.379, "alpha": 107.37, "beta": 108.01, "gamma": 98.68}, "sites": [["Mg", "1a", 0, 0, 0], ["Mn", "1a", 0.4582, 0.7476, 0.176], ["Mn", "1a", 0.9547, 0.2608, 0.6555], ["P", "1a", 0.366, 0.3091, 0.406], ["P", "1a", 0.5506, 0.2154, 0.9289], ["O", "1a", 0.2215, 0.1121, 0.8232], ["O", "1a", 0.2341, 0.3904, 0.5662], ["O", "1a", 0.2588, 0.4124, 0.2312], ["O", "1a", 0.2628, 0.9926, 0.288], ["O", "1a", 0.6379, 0.5255, 0.0303], ["O", "1a", 0.6505, 0.0648, 0.0733], ["O", "1a", 0.6899, 0.4105, 0.5136], ["O", "1a", 0.71, 0.1318, 0.7821], ["F", "1a", 0.12, 0.6569, 0.927], ["F", "1a", 0.7788, 0.887, 0.4146]], "relaxed_in": "r²SCAN+U (U = 1.7 eV on Mn)", "starting_structure": "a calculated one from the Materials Project"}, "ground_state": {"method": "r²SCAN+U", "program": "our DFT code", "energy_above_hull_meV_per_atom": 74, "magnetic_order": "ferromagnetic"}, "notes_on_the_results": {"notes": ["The remaining notes are on the crystal's structure and ground state.", "Another structure of this formula, one from the Materials Project in space group P-1, lies 18 meV per atom below the crystal."]}, "run_times": {"this_property": ["Our DFT code, r²SCAN+U single point with Bader charges (15 atoms, 300 k-points, spin-polarised): 68 s on 16 vCPUs (AMD EPYC)."]}}